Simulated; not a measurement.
{"material": "Pmmn Ag₃Sn(001) on Imma BaAg₂(011)", "family": "joints between two conductors", "design": {"substrate": "BaAg2", "film": "Ag3Sn", "fit": 1}, "method": "One abrupt interface between two stoichiometric slabs in vacuum, at 0 K, with the film strained to the substrate. Indices are on the axes of each space group's standard setting. Each crystal was relaxed beforehand in r²SCAN+rVV10 in VASP. The learned potential PET-MAD ranked its faces and endings, and with D3 chose the arrangement, and but for magnetic metals and some other magnets set the film's thinning and inner displacements and each slab's far face, which DFT holds as they are. r²SCAN+rVV10 in our DFT code (PAW, 480 eV, dipole correction) relaxed up to 6 Å on each side of the interface, and the same atoms of each slab alone, for up to three pairs of endings. The values are those of the pair with the highest work of separation less the cost of its two cuts, which is the potential's less what the bare slabs gain in DFT.", "check_against_measurements": {"summary": "The works were compared with published values for 30 pairs. The 6 pairs of solid elements, whose values rest on estimated surface energies, were 0.27 J/m² off (root mean square), but the 24 of a metal on a carbide, nitride or boride, mostly measured as liquid drops and then raised by 28% (the median by which the solid metals' calculated surface energies exceed their liquids' measured surface tensions), were 1.3 J/m² too high on average, and their differences hardly beat predicting none (1.15 against 1.26 J/m²). The work functions of 41 faces, nearly all of elements, were 0.31 eV off, and 0.11 eV too low on average. Works between other compounds, and the distance, are unchecked. About a fifth of the library was added after this comparison: most of its magnets, ordered alloys and semimetals, every crystal of over 24 atoms, and those with Pr, Nd or a noble gas.", "properties": {"work of separation": {"bar": "missed, with an error in a change of 1.18 J/m², against a bar of 0.45 and 1.44 for predicting no change", "least_change_taken_as_resolved": "1.45 J/m²"}, "contact potential": {"bar": "missed, with an error in a change of 0.41 eV, against a bar of 0.30 and 0.82 for predicting no change", "least_change_taken_as_resolved": "0.45 eV"}}}, "warnings": ["Nothing tests how far the two crystals would react in time, or whether this interface could be grown. Other faces, endings or oxygen contents can give very different values."], "substrate": {"formula": "BaAg2", "space_group": "Imma", "lattice_lengths_A": [4.95, 7.989, 8.359], "face": "(011)", "cells_in_the_ending": 1, "outer_planes_before_relaxing": "BaAg, Ag at 1.1 Å, Ag at 2.3 Å", "on_the_relaxed_bare_face": "each element's outermost atom lies at a depth of 0.0 Å for Ba and 0.4 Å for Ag", "bare_work_function_eV": 2.3}, "film": {"formula": "Ag3Sn", "space_group": "Pmmn", "lattice_lengths_A": [4.764, 6.022, 5.165], "face": "(001)", "cells_in_the_ending": 1, "outer_planes_before_relaxing": "AgSn, Ag₂ at 0.9 Å, Ag₂ at 2.6 Å", "on_the_relaxed_bare_face": "each element's outermost atom lies at a depth of 0.0 Å for Sn and 0.2 Å for Ag", "note": "The lattice lengths are the unstrained crystal's, and the bare levels the strained film's.", "bare_work_function_eV": 4.46}, "fit": "2 cells of Ag₃Sn(001) on 2 of BaAg₂(011), with [100] along [100], in 57.2 Å² and 72 atoms; the film is strained by +3.9% and −4.0% in the plane and +0.5% along its normal", "values": {"work_of_separation_J_per_m2": 1.3, "shortest_distance_across_A": 2.8, "contact_potential_eV": 2.16}, "standard_errors": {}, "definitions": {"work_of_separation_J_per_m2": "The energy to part the interface into two relaxed slabs, with the film still strained.", "shortest_distance_across_A": "The shortest distance between an atom of the substrate and one of the film.", "contact_potential_eV": "The film's work function less the substrate's, on the bare faces that join."}, "search": ["the learned potential PET-MAD, with D3's dispersion, relaxed 32 placings, and has a work of separation of 1.33 J/m² for this one", "BaAg₂ ends, before relaxing and in one cell of its face, in BaAg, Ag at 1.1 Å, Ag at 2.3 Å", "Ag₃Sn ends, before relaxing and in one cell of its face, in AgSn, Ag₂ at 0.9 Å, Ag₂ at 2.6 Å"], "other_endings": [], "bonding": "shortest distance across 2.80 Å (Sn–Ag, the film's atom first); contacts within 1.17 times their covalent radii and 0.7 Å of both atoms' shortest: Sn–Ag 7.0 per nm² at 2.80–3.15 Å, Ag–Ag 7.0 per nm² at 3.09–3.30 Å, Ag–Ba 10.5 per nm² at 3.16–3.79 Å", "structure": {"cell_A": [[4.95, 0.0, 0.0], [0.0, 11.563, 0.0], [0.0, 0.0, 38.4]], "symbols": "Ba Ag Ag Ag Ag Ba Ba Ag Ag Ag Ag Ba Ba Ag Ag Ag Ag Ba Ba Ag Ag Ag Ag Ba Sn Ag Ag Ag Ag Ag Ag Sn Sn Ag Ag Ag Ag Ag Ag Sn Sn Ag Ag Ag Ag Ag Ag Sn Sn Ag Ag Ag Ag Ag Ag Sn Sn Ag Ag Ag Ag Ag Ag Sn Sn Ag Ag Ag Ag Ag Ag Sn", "substrate_atoms": 24, "positions_from_the_learned_potential_A": [[0.0, 2.18, 6.56], [0.0, 5.67, 6.99], [2.48, 4.56, 7.61], [2.48, 2.04, 8.92], [0.0, 0.98, 9.9], [4.95, 4.42, 10.02], [2.48, 1.9, 12.4], [2.42, 5.39, 12.44], [4.85, 4.35, 13.45], [4.91, 1.73, 14.79], [2.44, 0.69, 15.81], [2.24, 4.13, 15.67], [2.48, 7.97, 6.56], [2.48, 11.45, 6.99], [0.0, 10.34, 7.61], [0.0, 7.82, 8.92], [2.48, 6.76, 9.9], [2.47, 10.2, 10.02], [0.0, 7.68, 12.39], [0.06, 11.17, 12.43], [2.58, 10.13, 13.46], [2.51, 7.5, 14.78], [0.04, 6.47, 15.82], [0.24, 9.91, 15.67], [1.23, 10.6, 31.84], [1.23, 7.7, 31.63], [3.71, 9.17, 30.95], [3.71, 6.24, 30.95], [1.23, 9.17, 29.2], [1.23, 6.24, 29.2], [3.7, 10.59, 28.39], [3.7, 7.7, 28.31], [1.23, 10.59, 26.63], [1.23, 7.7, 26.58], [3.7, 9.15, 25.72], [3.7, 6.25, 25.72], [1.23, 9.14, 24.04], [1.23, 6.26, 24.04], [3.7, 10.59, 23.18], [3.7, 7.7, 23.13], [1.2, 10.59, 21.41], [1.23, 7.68, 21.42], [3.62, 9.15, 20.59], [3.76, 6.32, 20.51], [0.97, 9.05, 18.89], [1.35, 6.2, 18.8], [3.37, 10.56, 18.16], [3.4, 7.71, 17.79], [1.23, 4.81, 31.84], [1.23, 1.92, 31.63], [3.71, 3.38, 30.95], [3.71, 0.46, 30.95], [1.23, 3.39, 29.2], [1.23, 0.46, 29.2], [3.7, 4.81, 28.39], [3.7, 1.92, 28.31], [1.23, 4.81, 26.63], [1.23, 1.92, 26.58], [3.7, 3.37, 25.72], [3.7, 0.47, 25.72], [1.23, 3.36, 24.04], [1.23, 0.48, 24.04], [3.7, 4.81, 23.18], [3.7, 1.92, 23.13], [1.27, 4.81, 21.42], [1.23, 1.89, 21.41], [3.79, 3.37, 20.59], [3.66, 0.53, 20.51], [1.5, 3.27, 18.89], [1.12, 0.42, 18.78], [4.04, 4.78, 18.16], [4.01, 1.93, 17.79]], "relaxed_positions_A": [[0.0, 2.18, 6.56], [0.0, 5.67, 6.99], [2.48, 4.56, 7.61], [2.48, 2.04, 8.92], [0.0, 0.98, 9.9], [4.95, 4.42, 10.02], [2.49, 1.92, 12.4], [2.41, 5.42, 12.45], [4.84, 4.37, 13.47], [4.92, 1.75, 14.78], [2.46, 0.71, 15.78], [2.23, 4.16, 15.7], [2.48, 7.97, 6.56], [2.48, 11.45, 6.99], [0.0, 10.34, 7.61], [0.0, 7.82, 8.92], [2.48, 6.76, 9.9], [2.47, 10.2, 10.02], [-0.02, 7.7, 12.4], [0.07, 11.2, 12.45], [2.58, 10.15, 13.47], [2.5, 7.53, 14.78], [0.02, 6.49, 15.79], [0.24, 9.94, 15.7], [1.24, 10.59, 31.86], [1.24, 7.7, 31.65], [3.71, 9.16, 30.96], [3.71, 6.24, 30.96], [1.23, 9.16, 29.22], [1.23, 6.23, 29.22], [3.7, 10.59, 28.4], [3.71, 7.7, 28.32], [1.23, 10.59, 26.64], [1.23, 7.7, 26.59], [3.71, 9.15, 25.73], [3.71, 6.25, 25.73], [1.23, 9.14, 24.06], [1.23, 6.26, 24.06], [3.71, 10.59, 23.19], [3.71, 7.7, 23.15], [1.2, 10.58, 21.38], [1.23, 7.66, 21.43], [3.62, 9.13, 20.61], [3.76, 6.31, 20.52], [0.96, 9.02, 18.89], [1.37, 6.19, 18.78], [3.36, 10.56, 18.19], [3.43, 7.71, 17.79], [1.24, 4.81, 31.86], [1.24, 1.92, 31.65], [3.71, 3.38, 30.96], [3.71, 0.46, 30.96], [1.23, 3.38, 29.22], [1.23, 0.45, 29.22], [3.7, 4.81, 28.4], [3.71, 1.92, 28.32], [1.23, 4.81, 26.64], [1.23, 1.92, 26.59], [3.71, 3.37, 25.73], [3.71, 0.46, 25.73], [1.23, 3.36, 24.06], [1.23, 0.48, 24.06], [3.71, 4.81, 23.19], [3.71, 1.92, 23.15], [1.26, 4.8, 21.38], [1.24, 1.88, 21.43], [3.79, 3.35, 20.61], [3.66, 0.53, 20.52], [1.51, 3.24, 18.89], [1.09, 0.41, 18.78], [4.06, 4.78, 18.19], [3.98, 1.93, 17.79]], "largest_force_eV_per_A": 0.019}, "run_times": ["structure search with the learned potential PET-MAD and D3 (72 atoms): 111 s on 16 vCPUs (Intel Xeon).", "r²SCAN+rVV10 relaxation of a slab in our DFT code, 2 runs (48 to 72 atoms): 91 to 221 s each on 16 vCPUs (Intel Xeon).", "r²SCAN+rVV10 single point of a slab in our DFT code, 2 runs (48 to 72 atoms): 171 to 232 s each on 16 vCPUs (AMD EPYC, Intel Xeon).", "r²SCAN+rVV10 relaxation of a slab in our DFT code (24 atoms): 32 s on 16 vCPUs (AMD EPYC).", "r²SCAN+rVV10 single point of a slab in our DFT code (24 atoms): 100 s on 16 vCPUs (AMD EPYC)."]}